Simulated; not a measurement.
{"formula": "Ag2TeSe3", "space_group": "Immm", "property": "orbital make-up of the electronic states", "method": {"name": "r²SCAN, with Löwdin's projections of the states", "program": "our DFT code", "known_error": "In our tests on 61 crystals, our DFT code and VASP agreed within 0.05 eV on a centre and 1 point on a share nine times in ten, but another choice of orbitals often changes a share by 10 to 60% of itself, and typically moves a centre by 0.1 eV, or by 0.3 for an early metal's d and 0.7 for a metal's p."}, "notes": ["Our DFT code projects the states on free atoms' orbitals, made orthogonal by Löwdin's method, and our own script averages over energy, so counts and shares are approximate.", "A shell's centre is the mean energy of the middle 80% of its filled states, over all its element's atoms, and its marks are the means around their 10% and 90% points. Its count includes its share of the bonds, so a formally empty shell has one too.", "Energies are from the Fermi level, and states are counted down to −12 eV, or −17 for Te 5s, Te 5p and Se 4p. A shell may have gaps between its marks, so its centre is a mean and needn't be a level. Weight in a distant band can pull a mark far out, and the centre too.", "Densities of states are of both spins, and are converged to about 5%, except beside narrow peaks and in dips. Those at the Fermi level are averaged over about 0.1 eV, so beside a steep edge they take in its tail.", "The rest of the states lies in shells that aren't named, such as most elements' outer s, or in no orbital, as between the atoms. Most metals' empty p shells aren't projected on, so their neighbours' counts and shares take in part of that weight.", "These states are calculated without spin–orbit coupling, which would split Se 4p and Te 5p.", "The remaining notes are on the crystal's structure and ground state.", "The crystal lies 14 meV per atom above another structure of this formula, one built by analogy with a form of Ag₂TeS₃, in space group Cc.", "r²SCAN puts Cu's and Ag's filled d levels too high, so such a compound's gap is typically 0.6 to 1.1 eV too narrow, and can close."], "structure": {"cell": {"a": 4.023, "b": 5.676, "c": 11.949}, "sites": [["Ag", "4i", 0, 0, 0.337], ["Te", "2a", 0, 0, 0], ["Se", "2d", 0.5, 0, 0.5], ["Se", "4j", 0.5, 0, 0.1682]], "relaxed_in": "r²SCAN", "starting_structure": "a calculated one from the Alexandria database"}, "values": {"filled_shells": {"Ag 4d": {"electrons_per_atom": 9.8, "centre_eV": -3.86, "lower_mark_eV": -4.9, "upper_mark_eV": -2.5}, "Te 5s": {"electrons_per_atom": 1.9, "centre_eV": -11.88, "lower_mark_eV": -14.9, "upper_mark_eV": -5.4}, "Te 5p": {"electrons_per_atom": 3.4, "centre_eV": null, "lower_mark_eV": null, "upper_mark_eV": -1.4}, "Se 4p": {"electrons_per_atom": 4.6, "centre_eV": -3.19, "lower_mark_eV": -5.8, "upper_mark_eV": -0.7}}, "states_at_the_fermi_level_per_eV_per_atom": 0.26, "mean_states_per_eV_per_atom_in_ranges_from_the_fermi_level": {"−1.5 to 0 eV": 0.54, "−0.3 to 0 eV": 0.35, "0 to 0.3 eV": 0.23, "0 to 1.5 eV": 0.33}, "shares_at_the_fermi_level_percent": {"Se 4p": 66, "Ag 4d": 17, "Te 5p": 10, "Te 5s": 3, "the rest": 4}, "states_at_the_fermi_level_per_eV_per_atom_of_its_element": {"Ag 4d": 0.13, "Te 5s": 0.051, "Te 5p": 0.15, "Se 4p": 0.34}}, "ground_state": {"method": "r²SCAN", "program": "our DFT code", "energy_above_hull_meV_per_atom": 14, "magnetic_order": "none"}, "notes_on_the_results": {"notes": ["Part of Te 5p lies far down, among the s bands, which pull its lower mark down to −9.7 eV, and can pull its centre too, which comes out at −4.45 eV, so neither is given as a value.", "Within 1.5 eV of the Fermi level the density of states, per eV and atom and averaged over about 0.1 eV, is highest (0.70) at the lower end of that range. Within 1.5 eV of the Fermi level it is lowest (0.16) at +0.40 eV."]}, "run_times": {"this_property": ["Our DFT code, r²SCAN single point with density of states (6 atoms, 9×9×9 k-mesh, 17×17×17 k-mesh for the density of states): 26 s on 16 vCPUs (AMD EPYC)."]}}